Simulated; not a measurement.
{"formula": "Rb2CeUTe4", "space_group": "P2/m", "property": "band gap", "method": {"name": "HSE06, without phonons or spin–orbit coupling", "program": "dft", "known_error": "We have no test on such magnets, and in our tests on four magnetic dioxides of actinides HSE06 missed the measured gap by 0.3 eV on average."}, "notes": ["The least direct gap is taken within one spin.", "Spin–orbit coupling, which is left out, splits the 5f bands of uranium, and may change this gap markedly.", "HSE06 with spin–orbit coupling isn't set up here for magnets.", "Coordinates of k are in the reciprocal axes of the conventional cell.", "The remaining notes are on the crystal's structure and ground state.", "r²SCAN leaves the 4f electron of trivalent Ce at the Fermi level, which can make an insulator a metal. A partly filled 4f shell has several states in r²SCAN, and a calculation can end in one that is up to 0.1 eV per atom above the lowest.", "A partly filled 5f shell has several states in r²SCAN, and a calculation can end in one that is up to 0.1 eV per atom above the lowest, with another gap and another ranking of the magnetic orders.", "The ground state's moments on uranium are the spins alone, without the orbital moments that spin–orbit coupling brings. The real moments on uranium, and their order, may be quite different, or they may vanish.", "Spin–orbit coupling, which is left out, splits the 5f bands of uranium, and may change the band gap markedly.", "r²SCAN+rVV10 can choose the wrong magnetic order, or give one to a crystal that really has none."], "caution": "Some of these results are doubtful; see the notes after them.", "values": {"band_gap_eV": 1.03, "gap_type": "indirect, but nearly direct", "valence_top_at": "Γ", "conduction_bottom_at": "zone-boundary point k = (0.5, 0.5, −0.5)", "least_direct_gap_eV": 1.05, "least_direct_gap_at": "Γ", "band_gap_with_spin_orbit_eV": null}, "structure": {"cell": {"a": 8.049, "b": 4.653, "c": 8.84, "beta": 107.64}, "sites": [["Rb", "1a", 0, 0, 0], ["Rb", "1e", 0.5, 0.5, 0], ["Ce", "1f", 0, 0.5, 0.5], ["U", "1g", 0.5, 0, 0.5], ["Te", "2m", 0.2382, 0, 0.7084], ["Te", "2n", 0.2658, 0.5, 0.2925]], "relaxed_in": "r²SCAN+rVV10", "starting_structure": "a calculated one from the Alexandria database"}, "ground_state": {"method": "r²SCAN+rVV10", "program": "dft", "energy_above_hull_meV_per_atom": 6, "band_gap_eV": 0.39, "magnetic_order": "ferromagnetic", "kind_of_order_is_decided_in_this_method": false}, "notes_on_the_results": {"notes": ["Both edges belong to the majority spin.", "HSE06's state is the lower of two that were found with the d or f orbitals filled differently, by 5 meV per atom.", "The remaining notes are on the crystal's structure and ground state.", "The magnetic order is undecided, since the states that were compared may fill their orbitals differently."]}, "run_times": {"this_property": ["HSE06 single point with band energies, 2 runs (8 atoms, 45 k-points, bands at 9 k-points, spin-polarised): 8.3 to 11 min each on 16 vCPUs (Intel Xeon).", "PBEsol+U single point, 2 runs (8 atoms, 12 k-points, spin-polarised): 17 s to 2.3 min each on 4 vCPUs (Intel Xeon).", "PBEsol+U search for the lowest filling of the orbitals (8 atoms, 12 k-points, spin-polarised, light settings): 2.3 min on 4 vCPUs (Intel Xeon).", "Together these used 5.5 vCPU-hours."]}}